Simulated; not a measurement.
{"formula": "Ho3NbO7", "space_group": "P-1", "property": "relaxed structure and formation energy", "method": {"name": "r²SCAN", "program": "our DFT code", "known_error": "On compounds of trivalent lanthanides with 4f in the core in our tests, it missed measured volumes by 1.5% and five formation enthalpies by 0.1 eV per atom on average. Its competing phases and elements may have used any of our builds. Put on one zero, their energies agreed within 0.13 meV per atom in nine of ten, but about one magnetic run in fifty ended in another state."}, "notes": ["A learned potential took the relaxation's first steps, and DFT finished it. No distortion of lower symmetry was looked for, except any that an order of spins or orbitals brings, so the crystal may be unstable against one.", "The hull is built from a list of measured and predicted phases of these elements, in the same method. Most of those were relaxed by a learned potential and then loosely by DFT, which in a few left the potential's cell as it was.", "A label such as Ho1 counts that element's sites, in the structure's order.", "The formation energy is relative to hcp Ho (taken without spin, though weak 5d moments would lower that metal by about 20 meV per atom in r²SCAN with 4f frozen), bcc Nb and O₂ molecules.", "Ho is calculated as trivalent, with its 4f electrons held in the core, so their moment and levels are left out. Its PAW file is pslibrary's, regenerated with an added f projector that was set by agreement with VASP.", "Holding 4f in the core leaves false steps in formation energy from one lanthanide to the next. In our tests against measurement, and relative to La₂O₃, the sesquioxides in plain r²SCAN are bound too weakly by 0.4 eV for each Pr, 0.25 for Nd and 0.1 for Sm, and too strongly by up to 0.1 for Tb to Er and 0.2 for Tm. Gd's and Lu's, with 4f in the valence, are 0.15 and 0.2 too weak on that scale. The steps are smaller in alloys. The energy above the hull mostly cancels these steps. A frozen 4f shell overstates the lanthanides' contraction. In our r²SCAN tests against measured cells, insulators' volumes were typically 2% too large with Pr or Nd and 1 to 2% too small with Dy to Tm, against 0.5% too large with Y, La or Lu.", "The gap in r²SCAN is usually too narrow, but the 4f levels that are left out, above all Pr's and Tb's, can really lie inside a wide gap, and make the real one narrower still."], "values": {"formation_energy_eV_per_atom": -3.689, "energy_above_hull_meV_per_atom": 14, "band_gap_eV": 3.38, "gap_is_direct": false, "least_direct_gap_eV": 3.4, "density_g_per_cm3": 8.1, "volume_Å3_per_atom": 13.03, "magnetic_order_without_4f_moments": "none", "dimensions_of_bonding": 3, "is_polar": false, "nearest_neighbours_Å": {"Nb–O": 1.96, "Ho–O": 2.17}, "neighbours": {"Ho1": "7 O at 2.27 to 2.43 Å", "Ho2": "8 O (7 at 2.19 to 2.73 and 1 at 3.09 Å)", "Ho3": "7 O at 2.17 to 2.39 Å", "Nb1 and Nb2": "6 O at 1.96 to 2.05 Å [NbO₆ octahedron, angles 83 to 97°]", "O1, O4 and O5": "1 Nb at 1.96 to 2.05 Å and 3 Ho at 2.26 to 2.58 Å", "O2": "1 Nb at 1.99 Å and 3 Ho (1 at 2.32, 1 at 2.43 and 1 at 2.73 Å)", "O3": "2 Nb at 1.96 and 1.98 Å (144° apart) and 2 Ho at 2.32 and 3.09 Å", "O6": "4 Ho at 2.17 to 2.31 Å", "O7": "4 Ho at 2.17 to 2.28 Å"}, "shortest_distances_of_other_pairs_Å": {"Ho–Nb": 3.41, "Ho–Ho": 3.5, "Nb–Nb": 3.75}, "lowest_mixture_of_other_formulas": [{"formula": "Ho11Nb3O24", "space_group": "P1", "share_of_atoms": 0.864, "formation_energy_eV_per_atom": -3.736, "structure_is_by_analogy": true}, {"formula": "HoNbO4", "space_group": "C2/c", "share_of_atoms": 0.136, "formation_energy_eV_per_atom": -3.494, "structure_is_from": "the Materials Project"}], "energy_above_that_mixture_meV_per_atom": 14}, "structure": {"cell": {"a": 6.288, "b": 6.41, "c": 7.5, "alpha": 73.24, "beta": 89.69, "gamma": 82.36}, "sites": [["Ho", "2i", 0.2641, 0.4616, 0.3843], ["Ho", "2i", 0.265, 0.4564, 0.8923], ["Ho", "2i", 0.4539, 0.993, 0.7499], ["Nb", "1a", 0, 0, 0], ["Nb", "1b", 0, 0, 0.5], ["O", "2i", 0.0743, 0.6659, 0.1075], ["O", "2i", 0.0786, 0.6771, 0.55], ["O", "2i", 0.0917, 0.9527, 0.7629], ["O", "2i", 0.2918, 0.0698, 0.0174], ["O", "2i", 0.2929, 0.0728, 0.4488], ["O", "2i", 0.4436, 0.3481, 0.6654], ["O", "2i", 0.4598, 0.3611, 0.1587]], "relaxed_in": "r²SCAN", "before_relaxation": {"source": "a guess, made by putting other elements into another crystal's structure, and relaxing or resizing it with learned potentials", "space_group": "P-1", "cell": {"a": 6.306, "b": 6.418, "c": 7.519, "alpha": 73.15, "beta": 89.76, "gamma": 82.46}, "sites": [["Ho", "2i", 0.2644, 0.462, 0.3844], ["Ho", "2i", 0.2675, 0.4535, 0.8932], ["Ho", "2i", 0.4536, 0.9925, 0.7491], ["Nb", "1a", 0, 0, 0], ["Nb", "1b", 0, 0, 0.5], ["O", "2i", 0.0726, 0.6645, 0.1106], ["O", "2i", 0.079, 0.6772, 0.5456], ["O", "2i", 0.0947, 0.9477, 0.7642], ["O", "2i", 0.2936, 0.0698, 0.0182], ["O", "2i", 0.2945, 0.0747, 0.448], ["O", "2i", 0.4433, 0.3476, 0.666], ["O", "2i", 0.4599, 0.3615, 0.1586]]}}, "notes_on_the_results": {"notes": ["Through its 7 O, Ho1 shares edges with 8 Ho and 1 Nb, and corners with 1 Ho and 2 Nb. Through its 8 O, Ho2 shares edges with 9 Ho and 3 Nb. Through its 7 O, Ho3 shares edges with 7 Ho and 2 Nb, and corners with 1 Ho and 2 Nb. Through its 6 O, each Nb shares edges with 6 Ho, and corners with 4 Ho and 2 Nb (Nb–O–Nb 144°).", "Another structure of this formula, one built by analogy with a form of Ho₃TaO₇, in space group C222_1, lies 1 meV per atom above the crystal, which counts as a tie, and has nearly the same volume.", "The relaxed crystal is itself among the listed phases, one built by analogy with a form of Gd₃NbO₇.", "No moments survive from a start with parallel spins.", "The band gap is indirect, from Γ to the zone-boundary point k = (0.5, 0, 0). The least direct gap lies at Γ. Here k is in the reciprocal axes of the conventional cell."]}, "run_times": {"relaxation_and_ground_state": ["The learned potential PET-OMat, first guess at the structure, which DFT may not use (22 atoms): 14 s on 4 vCPUs (AMD EPYC).", "Our DFT code, r²SCAN single point, 2 runs (22 atoms): 5 s (36 k-points, spin-polarised) and 8 s (144 k-points) on 16 vCPUs (AMD EPYC).", "Our DFT code, r²SCAN relaxation (22 atoms, 36 k-points, 7 steps): 13 s on 16 vCPUs (Intel Xeon).", "Our DFT code, r²SCAN single point with band energies, 2 runs (22 atoms, 36 k-points): 9 s (bands at 150 k-points) and 9 s (bands at 29 k-points) on 16 vCPUs.", "Together these used 13 vCPU-minutes."]}}